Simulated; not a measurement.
{"formula": "Li2PdAuCd4", "space_group": "P4/mmm", "property": "electric field gradients and quadrupole couplings", "method": {"name": "r²SCAN", "program": "dft", "known_error": "In our tests on 74 crystals, 83 quadrupole couplings of various elements lay typically 10% from the measured ones, and within 25% four times in five, though small ones can be far off."}, "notes": ["Spin–orbit coupling is left out, which can move the gradients at and beside Au. In our tests it moved some heavy elements' by next to nothing, and Bi's in Bi₂Se₃ by over half."], "caution": "Some of these results are doubtful; see the notes after them.", "structure": {"cell": {"a": 4.54, "c": 6.821}, "sites": [["Li", "1a", 0, 0, 0], ["Li", "1d", 0.5, 0.5, 0.5], ["Pd", "1b", 0, 0, 0.5], ["Au", "1c", 0.5, 0.5, 0], ["Cd", "4i", 0, 0.5, 0.258]], "relaxed_in": "r²SCAN", "starting_structure": "a calculated one from the Alexandria database"}, "values": {"sites": null}, "ground_state": {"method": "r²SCAN", "program": "dft", "energy_above_hull_meV_per_atom": 0, "magnetic_order": "none"}, "notes_on_the_results": {"notes": ["The gradients are for atoms at rest. Vzz is the tensor's principal value of largest size, in 10²¹ V/m², and η its asymmetry. C_Q is the size of eQVzz/h, for ¹⁹⁷Au, which has spin 3/2 and Q = +547 mb (Stone, IAEA, INDC(NDS)-0833, 2021). A site's number counts its element's sites in the structure's order. None is given as a value, since a gradient at Au didn't settle.", "The gradient at Au didn't settle, since its Vzz of about −0.53 changes by 0.16 on a coarser mesh of k-points.", "Vzz at other sites: Li1 −0.01, Li2 +0.06, Pd −0.16, Cd −1.79. Vzz at Pd is unsure, since it changes much with the k-points.", "At another element's site that isn't called unsure, a coarser mesh of k-points may change the gradient by up to a quarter, or by 0.04 × 10²¹ V/m² where it is small."]}, "run_times": {"this_property": ["r²SCAN single point with electric field gradients (8 atoms, 2,704 k-points, 800 eV cutoff): 13 s on 16 vCPUs (AMD EPYC).", "r²SCAN single point with electric field gradients (8 atoms, 1,372 k-points, 800 eV cutoff): 38 s on 4 vCPUs (AMD EPYC).", "Together these used 6.0 vCPU-minutes."]}}